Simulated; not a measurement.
{"formula": "MoGaGe", "space_group": "Fdd2", "property": "electric field gradients and quadrupole couplings", "method": {"name": "r²SCAN", "program": "dft", "known_error": "In our tests on 74 crystals, 83 quadrupole couplings of various elements lay typically 10% from the measured ones, and within 25% four times in five, though small ones can be far off."}, "notes": ["The gradients are for atoms at rest. Vzz is the tensor's principal value of largest size. A coupling is the size of eQVzz/h, for the isotope's tabulated quadrupole moment Q (Stone, IAEA, INDC(NDS)-0833, 2021)."], "caution": "Some of these results are doubtful; see the notes after them.", "values": {"sites": {"Mo": {"Vzz_1e21_V_per_m2": -5.0, "asymmetry": 0.69, "isotope": "95Mo", "quadrupole_coupling_size_MHz": 2.66, "highest_NQR_line_MHz": 0.74}, "Ga": {"Vzz_1e21_V_per_m2": -7.31, "asymmetry": 0.22, "Vzz_axis": "at 71° to its shortest bond (to Ge)", "isotope": "69Ga", "quadrupole_coupling_size_MHz": 30.2, "highest_NQR_line_MHz": 15.2}, "Ge": {"Vzz_1e21_V_per_m2": -8.75, "asymmetry": 0.04, "isotope": "73Ge", "quadrupole_coupling_size_MHz": 41.5, "highest_NQR_line_MHz": 6.91}}}, "structure": {"cell": {"a": 4.863, "b": 8.78, "c": 8.46}, "sites": [["Mo", "8a", 0, 0, 0], ["Ga", "8a", 0, 0, 0.3356], ["Ge", "8a", 0, 0, 0.6622]], "relaxed_in": "r²SCAN", "starting_structure": "a calculated one from the Alexandria database"}, "ground_state": {"method": "r²SCAN", "program": "dft", "energy_above_hull_meV_per_atom": 31, "magnetic_order": "none"}, "notes_on_the_results": {"notes": ["By Löwdin's projections, Ga's p orbital along the axis of Vzz holds 0.82 electrons, and the two across it 0.68 each on average. These counts move charge from anions to cations, so they compare only between sites with like neighbours, and to about 0.03 electron. In our tests an imbalance of under 0.2 electron followed the gradient poorly.", "At Mo and Ge, a coarser mesh of k-points may change the gradient by up to a quarter, or by 0.04 × 10²¹ V/m² where it is small.", "The remaining notes are on the crystal's structure and ground state.", "Another structure of this formula, one built by analogy with a form of MoAlGe, in space group P3_212, lies 11 meV per atom below the crystal."]}, "run_times": {"this_property": ["r²SCAN single point with electric field gradients (6 atoms, 17×17×17 k-mesh): 60 s on 16 vCPUs (Intel Xeon).", "r²SCAN single point with electric field gradients (6 atoms, 13×13×13 k-mesh): 93 s on 4 vCPUs (Intel Xeon).", "r²SCAN single point (6 atoms, 10×10×10 k-mesh): 67 s on 4 vCPUs (Intel Xeon).", "Together these used 27 vCPU-minutes."]}}